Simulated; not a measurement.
{"material": "ZrNi₃ on AlN(000-1)", "family": "contacts to nitride semiconductors", "design": {"semiconductor": "AlN", "face": "(000-1)", "contact": "ZrNi3"}, "name": "ZrNi₃ on AlN(000-1)", "semiconductor": "AlN", "semiconductor_face": "(000-1)", "contact": "ZrNi3", "contact_structure": "relaxed from COD 1523228", "contact_space_group": "P6_3/mmc", "spin": "none, so any magnetic order is left out", "terminating_element": null, "segregated_element": null, "method": "Periodic cells of alternating semiconductor and contact, each with two interfaces and its own orientation of the contact, which takes the strain. The learned potential PET-MAD chose each cell's endings and arrangement. Our DFT code then relaxed all but the semiconductor's middle in r²SCAN (PAW, 480 eV). A barrier joins r²SCAN's Fermi level to the bulk's HSE06 band edges through the electrostatic potential in that middle, with spin–orbit coupling in the valence edge. It is the named face's, and the interface energy is the mean of that face's and the opposite one's. The interface energy is against the bulk semiconductor and the strained contact, whose strain energy is the learned potential's, at the chemical potentials given, which are in the middle of any range that is left free, and against the pure element for any added atoms. That with no reservoir has each cell at the potentials that favour it least, of those that the two crystals allow. A relaxation has settled once its forces are under 0.12 eV/Å and the next step promises under 0.03 eV, or once they are under 0.35 eV/Å and two steps have gained under 0.03 eV.", "check_against_measurements": {"summary": "This method failed its comparison with measurements on such contacts. Against published electron barriers of 13 contacts on GaN and AlN, it was 1.16 eV off (root mean square), though studies of n-type and p-type layers differ by more than that among themselves. Within one study, the difference between two contacts was 1.00 eV off, which is worse than the 0.42 eV of predicting none. AlGaN₂, BN, most compounds and interface energies are unchecked. That comparison came before the search was made to favour stoichiometric faces, and a rerun of most of its cases was still worse than predicting none. The calculated gaps of GaN and AlN are 3.15 and 5.61 eV, against a measured 3.43 (Liu et al., MRS Proceedings) and 6.02 (Physical Review B 82, 075208, 2010). So these values are this method's, and aren't known to be a real contact's.", "properties": {}}, "notes": ["with one cell, the barrier is that of the arrangement found, and another search could give a different one", "on this polar face the barrier is rough, as the potential's slope in the semiconductor's middle is followed in a straight line to the face", "every interface is clean and at 0 K; the search lets the outer 3 to 4 Å of each crystal mix, which for a reactive metal can take up most or all of the contact, as that may be only 11 Å thick", "the search is short and can miss the lowest arrangement, and the barriers have no image lowering or band bending", "the k-mesh is shifted to leave out the zone's centre, so states at a band's very edge aren't sampled; a negative barrier means that the Fermi level lies in the band, and its size is rough", "VASP supplied the band edges' small steps from the k-mesh to the true extrema, and the spin–orbit shift", "in choosing the cells, any more or less N than a stoichiometric face has was priced at whichever end of the semiconductor's range of chemical potentials favours it least", "the search could add or remove outer atoms, so the element that meets the contact needn't be the one that usually ends this face"], "electron_barrier_eV": 2.37, "hole_barrier_eV": 3.24, "hse06_band_gap_eV": 5.61, "interface_energy_J_per_m2": 1.94, "interface_energy_with_no_reservoir_J_per_m2": 1.94, "values_are": "means over the cells", "cells_without_a_result": 0, "barrier_standard_error_eV": 0.27, "barrier_standard_error_is": "from the 0.27 eV by which such a contact's cells usually scatter", "chemical_potentials_against_the_elements_eV": {"Al": -1.63, "N": -1.63, "Zr": -0.89, "Ni": -0.3}, "cells": [{"contact_face": "(0001)", "contact_strains_percent": [2.1, 2.1], "area_angstrom2": 25.1, "formula": "Al27N27Ni24Zr8", "electron_barrier_eV": 2.37, "hole_barrier_eV": 3.24, "interface_energy_J_per_m2": 1.94, "rough_electron_barrier_at_the_opposite_face_eV": 2.99, "k_mesh": [6, 6, 1], "largest_force_eV_per_angstrom": 0.018, "relaxation_settled": true, "thickest_mixed_layer_angstrom": 0.0, "contact_atoms": 32, "contact_atoms_over_3.6_angstrom_from_the_semiconductors": 24, "structure_from_the_learned_potential": {"lattice_angstrom": [[4.659, 2.69, 0.0], [-4.659, 2.69, 0.0], [0.002, -1.801, 39.41]], "species": ["Zr", "Ni", "Ni", "Ni", "Zr", "Ni", "Ni", "Ni", "Al", "Al", "Al", "N", "N", "N", "Al", "Al", "Al", "N", "N", "N", "Al", "Al", "Al", "N", "N", "N", "Al", "Al", "Al", "N", "N", "N", "Al", "Al", "Al", "N", "N", "N", "Al", "Al", "Al", "N", "N", "N", "Al", "Al", "Al", "N", "N", "N", "Al", "Al", "Al", "N", "N", "N", "Al", "Al", "Al", "N", "N", "N", "Zr", "Ni", "Ni", "Ni", "Ni", "Ni", "Ni", "Zr", "Ni", "Ni", "Ni", "Zr", "Ni", "Ni", "Ni", "Zr", "Ni", "Ni", "Ni", "Zr", "Ni", "Ni", "Ni", "Zr"], "cartesian_positions_angstrom": [[-0.005, 3.59, -14.704], [-2.398, 2.351, -14.727], [0.123, 0.904, -14.726], [2.266, 2.135, -14.727], [3.106, 3.588, -12.684], [-3.841, 2.34, -12.611], [-1.662, 3.577, -12.61], [0.835, 2.159, -12.611], [0.067, 5.335, -10.266], [-1.546, 2.768, -10.266], [1.484, 2.654, -10.268], [3.107, 3.586, -9.825], [1.554, 0.896, -9.602], [0.002, 3.586, -9.599], [-1.553, 0.897, -7.795], [0.0, 3.586, -7.716], [1.553, 0.897, -7.715], [-0.016, 0.01, -7.178], [1.57, 2.699, -7.178], [-1.553, 2.67, -7.178], [-1.552, 2.681, -5.264], [-0.007, 0.004, -5.264], [1.561, 2.694, -5.263], [1.553, 0.896, -4.693], [-1.553, 0.896, -4.677], [0.0, 3.586, -4.694], [1.553, 0.897, -2.781], [-1.553, 0.897, -2.781], [0.0, 3.586, -2.781], [-1.553, 2.69, -2.193], [0.0, 0.0, -2.193], [1.553, 2.69, -2.193], [-1.553, 2.69, -0.294], [0.0, 0.0, -0.294], [1.553, 2.69, -0.294], [1.553, 0.897, 0.294], [-1.553, 0.897, 0.294], [0.0, 3.586, 0.294], [1.553, 0.897, 2.193], [-1.553, 0.897, 2.193], [0.0, 3.586, 2.193], [-1.553, 2.69, 2.781], [0.0, 0.0, 2.781], [1.553, 2.69, 2.781], [-1.552, 2.69, 4.673], [0.001, -0.001, 4.673], [1.554, 2.69, 4.673], [1.552, 0.897, 5.282], [-1.551, 0.897, 5.282], [0.0, 3.585, 5.282], [-1.549, 0.9, 7.166], [1.548, 0.899, 7.166], [0.0, 3.582, 7.166], [-1.561, 2.695, 7.783], [1.562, 2.694, 7.783], [-0.0, 5.37, 7.783], [-1.595, 2.717, 9.661], [-0.001, 5.327, 9.661], [1.6, 2.714, 9.661], [0.0, 3.529, 10.297], [1.504, 0.925, 10.298], [-1.503, 0.924, 10.298], [0.002, 1.791, 12.028], [-2.451, 3.099, 12.167], [0.093, 4.393, 12.167], [2.36, 3.259, 12.167], [-1.676, 1.825, 14.187], [-3.854, 3.013, 14.188], [0.868, 3.222, 14.188], [-1.553, 4.479, 14.233], [2.269, 3.256, 16.303], [-2.404, 3.023, 16.304], [0.135, 4.472, 16.305], [-0.0, 1.79, 16.302], [-1.68, 1.79, 18.397], [0.841, 3.244, 18.397], [-3.821, 3.025, 18.398], [-1.552, 4.479, 18.397], [2.266, 3.245, 20.492], [-2.394, 3.025, 20.492], [0.127, 4.479, 20.493], [-0.001, 1.79, 20.492], [-1.678, 1.789, 22.589], [0.838, 3.241, 22.589], [-3.822, 3.028, 22.59], [-1.553, 4.478, 22.583]]}, "structure_relaxed_in_r2scan": {"lattice_angstrom": [[4.659, 2.69, 0.0], [-4.659, 2.69, 0.0], [0.014, -1.798, 39.425]], "species": ["Zr", "Ni", "Ni", "Ni", "Zr", "Ni", "Ni", "Ni", "Al", "Al", "Al", "N", "N", "N", "Al", "Al", "Al", "N", "N", "N", "Al", "Al", "Al", "N", "N", "N", "Al", "Al", "Al", "N", "N", "N", "Al", "Al", "Al", "N", "N", "N", "Al", "Al", "Al", "N", "N", "N", "Al", "Al", "Al", "N", "N", "N", "Al", "Al", "Al", "N", "N", "N", "Al", "Al", "Al", "N", "N", "N", "Zr", "Ni", "Ni", "Ni", "Ni", "Ni", "Ni", "Zr", "Ni", "Ni", "Ni", "Zr", "Ni", "Ni", "Ni", "Zr", "Ni", "Ni", "Ni", "Zr", "Ni", "Ni", "Ni", "Zr"], "cartesian_positions_angstrom": [[-0.008, 3.588, -14.716], [-2.395, 2.34, -14.739], [0.108, 0.901, -14.74], [2.268, 2.143, -14.739], [3.105, 3.587, -12.657], [-3.848, 2.332, -12.647], [-1.659, 3.575, -12.645], [0.832, 2.167, -12.647], [0.084, 5.336, -10.292], [-1.558, 2.785, -10.294], [1.474, 2.639, -10.294], [3.106, 3.587, -9.835], [1.553, 0.897, -9.581], [0.0, 3.586, -9.603], [-1.553, 0.897, -7.829], [0.0, 3.586, -7.736], [1.553, 0.897, -7.723], [-0.02, 0.009, -7.17], [1.57, 2.703, -7.17], [-1.551, 2.668, -7.17], [-1.552, 2.679, -5.272], [-0.01, 0.004, -5.272], [1.562, 2.696, -5.272], [1.553, 0.897, -4.686], [-1.553, 0.897, -4.667], [0.0, 3.586, -4.684], [1.553, 0.897, -2.781], [-1.553, 0.897, -2.781], [0.0, 3.586, -2.781], [-1.553, 2.69, -2.193], [0.0, 0.0, -2.193], [1.553, 2.69, -2.193], [-1.553, 2.69, -0.294], [0.0, 0.0, -0.294], [1.553, 2.69, -0.294], [1.553, 0.897, 0.294], [-1.553, 0.897, 0.294], [0.0, 3.586, 0.294], [1.553, 0.897, 2.193], [-1.553, 0.897, 2.193], [0.0, 3.586, 2.193], [-1.553, 2.69, 2.781], [0.0, 0.0, 2.781], [1.553, 2.69, 2.781], [-1.553, 2.689, 4.679], [0.001, -0.001, 4.679], [1.554, 2.689, 4.679], [1.553, 0.896, 5.272], [-1.551, 0.896, 5.272], [0.001, 3.585, 5.272], [-1.549, 0.897, 7.171], [1.551, 0.896, 7.171], [0.001, 3.582, 7.171], [-1.556, 2.691, 7.761], [1.559, 2.69, 7.761], [0.001, 5.373, 7.761], [-1.595, 2.714, 9.66], [0.0, 5.325, 9.66], [1.6, 2.712, 9.66], [0.001, 3.539, 10.258], [1.516, 0.917, 10.26], [-1.512, 0.916, 10.26], [0.001, 1.788, 12.014], [-2.457, 3.13, 12.165], [0.068, 4.367, 12.165], [2.393, 3.248, 12.164], [-1.67, 1.82, 14.178], [-3.848, 3.02, 14.179], [0.862, 3.22, 14.178], [-1.551, 4.48, 14.232], [2.271, 3.249, 16.3], [-2.398, 3.027, 16.3], [0.131, 4.474, 16.298], [-0.0, 1.79, 16.282], [-1.676, 1.791, 18.395], [0.842, 3.239, 18.395], [-3.82, 3.029, 18.395], [-1.548, 4.479, 18.392], [2.272, 3.239, 20.49], [-2.388, 3.03, 20.49], [0.127, 4.479, 20.49], [0.002, 1.79, 20.494], [-1.674, 1.789, 22.588], [0.842, 3.238, 22.588], [-3.816, 3.03, 22.588], [-1.546, 4.479, 22.592]]}}], "run_times": ["structure search with the learned potential PET-MAD (86 atoms): 651 s on 16 vCPUs (AMD EPYC).", "r²SCAN relaxation in our DFT code (86 atoms): 164 s on 16 vCPUs (AMD EPYC).", "r²SCAN single point in our DFT code (86 atoms): 332 s on 16 vCPUs (AMD EPYC)."]}